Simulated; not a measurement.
{"formula": "Tl3NpSb3S8", "space_group": "R-3m", "property": "relaxed structure and formation energy", "method": {"name": "r²SCAN+rVV10", "program": "dft", "known_error": "On compounds of Pa to Cm in our tests, with or without rVV10, it missed over 50 measured formation enthalpies by 0.07 to 0.08 eV per atom and 147 volumes by 2.2% on average."}, "notes": ["A learned potential took the relaxation's first steps, and DFT finished it. No distortion of lower symmetry was looked for, except any that an order of spins or orbitals brings, so the crystal may be unstable against one.", "The values with spin–orbit coupling rest on a further run, with no atom moved and the spins started along c. All the others leave it out. With Pa to Cm we haven't tested the coupling's effect on the formation energy against measurement, and it can differ much between functionals and between programs.", "The hull is built from a list of measured and predicted phases of these elements, in the same method. Most of those were relaxed by a learned potential and then loosely by DFT, which in a few left the potential's cell as it was.", "In our tests the cohesive energies of Th to Cm missed by up to 1 eV per atom.", "Without spin–orbit coupling, which lowers free atoms of Tl, Pb, Bi and Po, the cohesive energy is too high.", "A label such as S1 counts that element's sites, in the structure's order.", "Our list of phases has no other structure of this formula, so none was compared.", "A partly filled 5f shell has several states in r²SCAN, and a calculation can end in one that is up to 0.1 eV per atom above the lowest, with another gap and another ranking of the magnetic orders.", "The moments on neptunium are the spins alone, without the orbital moment, which opposes the spin and is usually as large or larger. The real moments on neptunium, and their order, may be quite different, or they may vanish.", "Neptunium has no stable isotope, so this crystal is radioactive.", "With spin–orbit coupling a gap in r²SCAN+rVV10 is usually too narrow, so it needn't be nearer the real one than the gap without.", "r²SCAN+rVV10 can choose the wrong magnetic order, or give one to a crystal that really has none."], "caution": "Some of these results are doubtful; see the notes after them.", "values": {"formation_energy_eV_per_atom": -0.664, "energy_above_hull_meV_per_atom": 42, "cohesive_energy_eV_per_atom": 3.66, "band_gap_eV": 0.47, "gap_is_direct": true, "least_direct_gap_eV": 0.47, "density_g_per_cm3": 6.01, "volume_Å3_per_atom": 27.1, "magnetic_order": "antiferromagnetic", "kind_of_order_is_decided_in_this_method": false, "net_moment_μB_per_formula_unit": 0.0, "formation_energy_with_spin_orbit_eV_per_atom": -0.64, "band_gap_with_spin_orbit_eV": 0.34, "dimensions_of_bonding": 3, "is_polar": false, "nearest_neighbours_Å": {"Np–S": 2.7, "Sb–S": 2.75, "Tl–S": 3.16}, "neighbours": {"Tl": "6 S (2 at 3.16 and 4 at 3.18 Å) [TlS₆ octahedron, angles 76 to 104°]", "Np": "6 S at 2.70 Å [NpS₆ octahedron]", "Sb": "6 S (4 at 2.75 and 2 at 2.76 Å) [SbS₆ octahedron, angles 85 to 95°]", "S1": "3 Sb at 2.76 Å and 3 Tl at 3.16 Å", "S2": "1 Np at 2.70 Å, 2 Sb at 2.75 Å and 2 Tl at 3.18 Å"}, "shortest_distances_of_other_pairs_Å": {"Tl–Tl": 3.99, "Np–Sb": 3.99, "Sb–Sb": 3.99}, "lowest_mixture_of_other_formulas": [{"formula": "TlSbS2", "space_group": "P-1", "share_of_atoms": 0.8, "formation_energy_eV_per_atom": -0.419}, {"formula": "Np3S5", "space_group": "Pnma", "share_of_atoms": 0.133, "formation_energy_eV_per_atom": -2.07, "structure_is_from": "the Materials Project"}, {"formula": "NpS3", "space_group": "P2_1/m", "share_of_atoms": 0.067, "formation_energy_eV_per_atom": -1.421, "structure_is_by_analogy": true}], "energy_above_that_mixture_meV_per_atom": 42}, "structure": {"cell": {"a": 7.982, "c": 22.105}, "sites": [["Tl", "9d", 0.5, 0, 0.5], ["Np", "3a", 0, 0, 0], ["Sb", "9e", 0.5, 0, 0], ["S", "6c", 0, 0, 0.2644], ["S", "18h", 0.1637, 0.8363, 0.0668]], "relaxed_in": "r²SCAN+rVV10", "before_relaxation": {"source": "a calculated one from the Alexandria database", "space_group": "R-3m", "cell": {"a": 8.062, "c": 22.474}, "sites": [["Tl", "9d", 0.5, 0, 0.5], ["Np", "3a", 0, 0, 0], ["Sb", "9e", 0.5, 0, 0], ["S", "6c", 0, 0, 0.2652], ["S", "18h", 0.1624, 0.8376, 0.0652]]}}, "notes_on_the_results": {"notes": ["Through its 6 S, Tl shares edges with 4 Tl, 2 Np and 4 Sb, and corners with 6 Sb. Through its 6 S, Np shares edges with 6 Tl and 6 Sb. Through its 6 S, Sb shares edges with 4 Tl, 2 Np and 4 Sb, and corners with 6 Tl.", "The formation energy is relative to hcp Tl, α-Np, rhombohedral Sb and orthorhombic S₈.", "Its gap is called direct or indirect in the zone of the magnetic cell, which is twice as large as the crystal's primitive cell and folds its bands. r²SCAN puts the filled 5f levels of neptunium too high and the empty ones too low, so the real gap may be much wider than r²SCAN's.", "Spin–orbit coupling changes the gap by at most a third, and on average narrows the direct gaps by under a third of the least one, so the bands are taken not to be inverted by it. Its band edges weren't searched for again with spin–orbit coupling, so its gap with that may be too wide.", "Its orders lie further apart than couplings of spins could put them, mostly by their fillings of the 5f orbitals, so the order is in doubt."]}, "run_times": {"relaxation_and_ground_state": ["The learned potential PET-OMat, first guess at the structure, which DFT may not use (15 atoms): 9 s on 4 vCPUs (AMD EPYC).", "r²SCAN+rVV10 single point, 2 runs (15 atoms): 55 s (4×4×4 k-mesh, light settings) and 98 s (25 k-points, spin-polarised) on 4 vCPUs (Intel Xeon).", "r²SCAN+rVV10 single point, 5 runs (spin-polarised): from 20 s (15 atoms, 128 k-points) to 80 s (30 atoms, 32 k-points, light settings) on 16 vCPUs, summing to 4.8 min.", "r²SCAN+rVV10 relaxation, 4 runs (spin-polarised): from 36 s (15 atoms, 100 k-points, 2 steps) to 4.3 min (15 atoms, 4×4×4 k-mesh, 7 steps) on 16 vCPUs, summing to 9.1 min.", "r²SCAN+rVV10 relaxation, 2 runs (30 atoms, spin-polarised, 4 steps): 6.9 min (24 k-points) and 8.7 min (60 k-points) on 32 vCPUs (Intel Xeon).", "r²SCAN+rVV10 single point with band energies, 4 runs (30 atoms, spin-polarised): from 1.7 min to 4.6 min (both of those: 60 k-points, bands at 84 k-points) on 16 vCPUs, summing to 12 min.", "r²SCAN+rVV10 single point with band energies, 2 runs (30 atoms, 60 k-points, spin-polarised): 4.8 min (bands at 20 k-points) and 5.0 min (bands at 84 k-points) on 32 vCPUs (Intel Xeon).", "r²SCAN+rVV10+SOC single point with band energies (30 atoms, 18 k-points, bands at 12 k-points): 23 min on 16 vCPUs (Intel Xeon).", "Together these used 27 vCPU-hours."]}}